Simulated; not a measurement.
{"formula": "Zr6AsCl15", "space_group": "Im-3m", "property": "relaxed structure and formation energy", "method": {"name": "r²SCAN", "program": "dft", "known_error": "On oxides and halides in our tests, it missed measured formation enthalpies by 0.07 eV per atom and volumes by 1% on average. Its competing phases and elements may have used any of our builds. Put on one zero, their energies agreed within 0.13 meV per atom in nine of ten, but about one magnetic run in fifty ended in another state."}, "notes": ["A learned potential took the relaxation's first steps, and DFT finished it. No distortion of lower symmetry was looked for, except any that an order of spins or orbitals brings, so the crystal may be unstable against one.", "The hull is built from a list of measured and predicted phases of these elements, in the same method. Most of those were relaxed by a learned potential and then loosely by DFT, which in a few left the potential's cell as it was.", "In our tests the cohesive energies of 22 transition metals missed by 0.4 eV per atom on average, and a compound carries its elements' errors in proportion.", "A label such as Cl1 counts that element's sites, in the structure's order.", "The formation energy is relative to ω-Zr (lower in r²SCAN than its usual form), black As (not its usual form) and Cl₂ molecules.", "Our list of phases has no other structure of this formula, so none was compared.", "The gap of a halide in r²SCAN is typically 25 to 35% too narrow, by our tests."], "structure": {"cell": {"a": 10.272}, "sites": [["Zr", "12e", 0.2438, 0, 0], ["As", "2a", 0, 0, 0], ["Cl", "6b", 0, 0.5, 0.5], ["Cl", "24h", 0, 0.2494, 0.2494]], "relaxed_in": "r²SCAN", "before_relaxation": {"source": "a guess, made by putting other elements into another crystal's structure, and relaxing or resizing it with learned potentials", "space_group": "Im-3m", "cell": {"a": 10.31}, "sites": [["Zr", "12e", 0.2455, 0, 0], ["As", "2a", 0, 0, 0], ["Cl", "6b", 0, 0.5, 0.5], ["Cl", "24h", 0, 0.2479, 0.2479]]}}, "values": {"formation_energy_eV_per_atom": -2.014, "energy_above_hull_meV_per_atom": 0, "cohesive_energy_eV_per_atom": 4.58, "band_gap_eV": 1.49, "gap_is_direct": false, "least_direct_gap_eV": 1.5, "density_g_per_cm3": 3.54, "volume_Å3_per_atom": 24.63, "magnetic_order": "none", "dimensions_of_bonding": 3, "is_polar": false, "nearest_neighbours_Å": {"Zr–As": 2.5, "Zr–Cl": 2.56}, "neighbours": {"Zr": "1 As at 2.50 Å and 5 Cl (4 at 2.56 and 1 at 2.63 Å) [ZrAsCl₅ octahedron]", "As": "6 Zr at 2.50 Å", "Cl1": "2 Zr at 2.63 Å (180° apart)", "Cl2": "2 Zr at 2.56 Å (87° apart)"}, "shortest_distances_of_other_pairs_Å": {"Zr–Zr": 3.54}, "lowest_mixture_of_other_formulas": [{"formula": "ZrCl3", "space_group": "P6_3/mcm", "share_of_atoms": 0.909, "formation_energy_eV_per_atom": -2.055, "structure_is_by_analogy": true}, {"formula": "ZrAs", "space_group": "P6_3/mmc", "share_of_atoms": 0.091, "formation_energy_eV_per_atom": -1.332, "structure_is_from": "the Materials Project"}], "energy_above_that_mixture_meV_per_atom": -25}, "notes_on_the_results": {"notes": ["Through its 1 As and 5 Cl, Zr shares edges with 4 Zr, and corners with 2 Zr (Zr–As/Cl–Zr 180°).", "The relaxed crystal is itself among the listed phases, one built by analogy with a form of NiZr₆Cl₁₅.", "No moments survive from a start with parallel spins.", "The band gap is indirect, from a point near k = (0.46, 0.46, 0.46) to N. At their nearest, the two edges' k-points lie 0.28 Å⁻¹ apart. The least direct gap lies at N. Here k is in the reciprocal axes of the conventional cell."]}, "run_times": {"relaxation_and_ground_state": ["The learned potential PET-MAD, first guess at the structure, which DFT may not use (22 atoms): 10 s on 4 vCPUs (AMD EPYC).", "r²SCAN single point, 2 runs (22 atoms): 16 s (3×3×3 k-mesh, spin-polarised) and 17 s (5×5×5 k-mesh) on 4 vCPUs (Intel Xeon).", "r²SCAN relaxation (22 atoms, 3×3×3 k-mesh, 6 steps): 22 s on 4 vCPUs (Intel Xeon).", "r²SCAN single point with band energies, 5 runs (22 atoms, 3×3×3 k-mesh): from 5 s (bands at 22 k-points) to 12 s (bands at 19 k-points) on 16 vCPUs, summing to 45 s.", "Together these used 16 vCPU-minutes."]}}